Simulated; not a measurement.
{"formula": "U3Pt3Sb4", "space_group": "I-43d", "property": "orbital make-up of the electronic states", "method": {"name": "r²SCAN, with Löwdin's projections of the states", "program": "our DFT code", "known_error": "In our tests on 61 crystals, our DFT code and VASP agreed within 0.05 eV on a centre and 1 point on a share nine times in ten, but another choice of orbitals often changes a share by 10 to 60% of itself, and typically moves a centre by 0.1 eV, or by 0.3 for an early metal's d and 0.7 for a metal's p."}, "notes": ["Our DFT code projects the states on free atoms' orbitals, made orthogonal by Löwdin's method, and our own script averages over energy, so counts and shares are approximate.", "A shell's centre is the mean energy of the middle 80% of its filled states, over all its element's atoms, and its marks are the means around their 10% and 90% points. Its count includes its share of the bonds, so a formally empty shell has one too.", "Energies are from the valence-band top, and states are counted down to −12 eV, or −17 for U 6d, Sb 5s and Sb 5p. A shell may have gaps between its marks, so its centre is a mean and needn't be a level. Weight in a distant band can pull a mark far out, and the centre too.", "In reality the 5f states of U are much changed by spin–orbit coupling and by correlation, which are left out, so their figures are only a rough guide.", "The shares of the highest filled and the lowest empty state are means over any states that are degenerate with them. Those within 0.3 eV can differ, since a flatter band nearby can outweigh that state.", "The rest of the states lies in shells that aren't named, such as most elements' outer s, or in no orbital, as between the atoms. Most metals' empty p shells aren't projected on, so their neighbours' counts and shares take in part of that weight.", "The d shell of U is wide enough to take in part of the neighbours' states, so its weight in the filled states can be too high.", "These states are calculated without spin–orbit coupling, which would split Pt 5d and Sb 5p.", "The remaining notes are on the crystal's structure and ground state.", "A partly filled 5f shell has several states in r²SCAN, and a calculation can end in one that is up to 0.1 eV per atom above the lowest, with another gap and another ranking of the magnetic orders.", "The ground state's moments on uranium are the spins alone, without the orbital moments that spin–orbit coupling brings. The real moments on uranium, and their order, may be quite different, or they may vanish.", "r²SCAN can choose the wrong magnetic order, or give one to a crystal that really has none."], "caution": "The crystal's structure or ground state is in some doubt; see the notes after the results.", "structure": {"cell": {"a": 9.782}, "sites": [["U", "12a", 0.375, 0, 0.25], ["Pt", "12b", 0.875, 0, 0.25], ["Sb", "16c", 0.0866, 0.0866, 0.0866]], "relaxed_in": "r²SCAN", "starting_structure": "a calculated one from the Materials Project"}, "values": {"filled_shells": {"U 6d": {"electrons_per_atom": 2.8, "centre_eV": -2.99, "lower_mark_eV": null, "upper_mark_eV": -0.5}, "U 5f": {"electrons_per_atom": 2.9, "centre_eV": -0.73, "lower_mark_eV": -2.7, "upper_mark_eV": -0.3}, "Pt 5d": {"electrons_per_atom": 8.9, "centre_eV": -3.83, "lower_mark_eV": -5.1, "upper_mark_eV": -1.9}, "Sb 5s": {"electrons_per_atom": 1.5, "centre_eV": -9.5, "lower_mark_eV": -10.7, "upper_mark_eV": -4.1}, "Sb 5p": {"electrons_per_atom": 3.3, "centre_eV": -2.99, "lower_mark_eV": -5.7, "upper_mark_eV": -0.6}}, "shares_within_0.3_eV_of_the_valence_band_top_percent": {"U 5f": 50, "Sb 5p": 22, "U 6d": 16, "Pt 5d": 7, "Sb 5s": 1, "the rest": 4}, "shares_within_0.3_eV_of_the_conduction_band_bottom_percent": {"U 5f": 81, "Sb 5p": 7, "Pt 5d": 5, "U 6d": 5, "the rest": 2}, "shares_of_the_highest_filled_state_percent": {"Sb 5p": 32, "U 6d": 28, "U 5f": 24, "Pt 5d": 9, "the rest": 7}, "shares_of_the_lowest_empty_state_percent": {"U 5f": 85, "U 6d": 6, "Sb 5p": 4, "Pt 5d": 3, "the rest": 2}}, "ground_state": {"method": "r²SCAN", "program": "our DFT code", "energy_above_hull_meV_per_atom": 0, "magnetic_order": "antiferromagnetic"}, "notes_on_the_results": {"notes": ["Part of U 6d lies far down, among the s bands, which pull its lower mark down to −8.2 eV, so that isn't given as a value.", "The remaining notes are on the crystal's structure and ground state.", "In its magnetic order, a distortion shifts atoms by up to 0.02 Å, which is averaged out in the structure that is given.", "The ground state's band edges weren't searched for again with spin–orbit coupling, so its gap with that may be too wide.", "Without spin–orbit coupling, a narrow gap in r²SCAN of a compound of Sb, Te, Hg or Tl can be too wide as well as too narrow."]}, "run_times": {"this_property": ["Our DFT code, r²SCAN single point with density of states (20 atoms, 5×5×5 k-mesh, 8×8×8 k-mesh for the density of states, spin-polarised): 17 min on 16 vCPUs (AMD EPYC)."]}}